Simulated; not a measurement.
{"formula": "Mg5NiPd4", "space_group": "P4/mmm", "property": "relaxed structure and formation energy", "method": {"name": "r²SCAN", "program": "dft", "known_error": "On magnetic metals in our tests, it missed measured formation enthalpies by 0.08 eV per atom and volumes by 2% on average. Its competing phases and elements may have used any of our builds. Put on one zero, their energies agreed within 0.13 meV per atom in nine of ten, but about one magnetic run in fifty ended in another state."}, "notes": ["The hull is built from a list of measured and predicted phases of these elements, in the same method. Most of those were relaxed by a learned potential and then loosely by DFT, which in a few left the potential's cell as it was.", "In our tests the cohesive energies of 22 transition metals missed by 0.4 eV per atom on average, and a compound carries its elements' errors in proportion.", "The states at the Fermi level are averaged over about 0.1 eV.", "A label such as Mg1 counts that element's sites, in the structure's order.", "The formation energy is relative to hcp Mg, ferromagnetic fcc Ni and fcc Pd (ferromagnetic in r²SCAN, unlike the real metal; the moments lower that metal by about 10 meV per Pd atom).", "Our list of phases has no other structure of this formula, so none was compared."], "caution": "Some of these results are doubtful; see the notes after them.", "values": {"formation_energy_eV_per_atom": -0.59, "energy_above_hull_meV_per_atom": 16, "cohesive_energy_eV_per_atom": 3.55, "band_gap_eV": 0.0, "states_at_fermi_level_per_eV_per_atom": 0.3, "unenhanced_sommerfeld_coefficient_mJ_per_K2_per_mol_of_atoms": 0.71, "density_g_per_cm3": 6.58, "volume_Å3_per_atom": 15.29, "magnetic_order": "ferromagnetic", "kind_of_order_is_decided_in_this_method": false, "net_moment_μB_per_formula_unit": 0.17, "dimensions_of_bonding": 3, "is_polar": false, "nearest_neighbours_Å": {"Mg–Ni": 2.64, "Mg–Pd": 2.72}, "neighbours": {"Mg1": "8 Pd at 2.74 Å and 4 Mg at 3.04 Å", "Mg2": "8 Pd at 2.73 Å and 4 Mg at 3.04 Å", "Mg3": "4 Ni at 2.64 Å, 4 Pd at 2.72 Å and 5 Mg (4 at 3.04 and 1 at 3.05 Å)", "Ni": "8 Mg at 2.64 Å and 4 Ni at 3.04 Å", "Pd1": "8 Mg (4 at 2.73 and 4 at 2.74 Å) and 4 Pd at 3.04 Å", "Pd2": "8 Mg (4 at 2.72 and 4 at 2.73 Å) and 4 Pd at 3.04 Å"}, "shortest_distances_of_other_pairs_Å": {"Ni–Pd": 3.2}, "lowest_mixture_of_other_formulas": [{"formula": "MgPd", "space_group": "Pm-3m", "share_of_atoms": 0.7, "formation_energy_eV_per_atom": -0.717, "structure_is_from": "the Materials Project"}, {"formula": "MgNi2", "space_group": "P6_3/mmc", "share_of_atoms": 0.15, "formation_energy_eV_per_atom": -0.167, "structure_is_from": "the Materials Project"}, {"formula": "Mg2Pd", "space_group": "Fd-3m", "share_of_atoms": 0.15, "formation_energy_eV_per_atom": -0.528, "structure_is_from": "the Materials Project"}], "energy_above_that_mixture_meV_per_atom": 16}, "structure": {"cell": {"a": 3.041, "c": 16.537}, "sites": [["Mg", "1a", 0, 0, 0], ["Mg", "2g", 0, 0, 0.2049], ["Mg", "2g", 0, 0, 0.4077], ["Ni", "1d", 0.5, 0.5, 0.5], ["Pd", "2h", 0.5, 0.5, 0.1027], ["Pd", "2h", 0.5, 0.5, 0.3068]], "relaxed_in": "r²SCAN", "before_relaxation": {"source": "a calculated one from the Alexandria database", "space_group": "P4/mmm", "cell": {"a": 3.221, "c": 15.236}, "sites": [["Mg", "1a", 0, 0, 0], ["Mg", "2g", 0, 0, 0.2032], ["Mg", "2g", 0, 0, 0.4053], ["Ni", "1d", 0.5, 0.5, 0.5], ["Pd", "2h", 0.5, 0.5, 0.1016], ["Pd", "2h", 0.5, 0.5, 0.3055]]}}, "notes_on_the_results": {"notes": ["DFT reaches this structure both by itself and after a learned potential has taken the relaxation's first steps. No distortion of lower symmetry was looked for, except any that an order of spins or orbitals brings, so the crystal may be unstable against one.", "The magnetic order is undecided, since the lowest states are too close to rank with confidence. DFT often gives a metal weak moments that the real one lacks, so this one's may not be real."]}, "run_times": {"relaxation_and_ground_state": ["The learned potential PET-OMat, first guess at the structure, which DFT may not use (10 atoms): 7 s on 4 vCPUs (AMD EPYC).", "r²SCAN single point, 6 runs (10 atoms): from 12 s (64 k-points, spin-polarised) to 38 s (576 k-points, spin-polarised) on 4 vCPUs (AMD EPYC), summing to 2.1 min.", "r²SCAN single point, 9 runs (20 atoms, spin-polarised): from 12 s to 27 s (both of those: 128 k-points, light settings) on 16 vCPUs (AMD EPYC), summing to 2.6 min.", "r²SCAN relaxation, 6 runs (spin-polarised): from 16 s (10 atoms, 288 k-points, 5 steps) to 90 s (20 atoms, 288 k-points, 5 steps) on 16 vCPUs (AMD EPYC), summing to 3.2 min.", "r²SCAN relaxation (10 atoms, 98 k-points, spin-polarised, 5 steps): 25 s on 4 vCPUs (AMD EPYC).", "r²SCAN single point with band energies (10 atoms, 576 k-points, bands at 162 k-points, spin-polarised): 66 s on 16 vCPUs (AMD EPYC).", "Together these used 2.0 vCPU-hours."]}}